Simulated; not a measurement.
{"formula": "YbIn3", "space_group": "Pm-3m", "property": "relaxed structure and ground state", "method": {"name": "PBE0", "program": "dft", "in_general": "The crystal is relaxed with density functional theory in a plane-wave PAW code, using PBE0, a hybrid functional with a quarter of exact exchange, with spin. DFT starts from a learned potential's guess (PET-MAD or PET-OMat) where that lies near the starting structure, and from the starting structure too where the guess goes far. A few collinear magnetic orders are tried wherever a moment survives, and the relaxation keeps the starting symmetry unless such an order lowers it. All this is at 0 K, for perfectly ordered crystals, without zero-point energy, spin–orbit coupling, a Hubbard U or long-range dispersion forces. Here r²SCAN relaxes each crystal first and searches its magnetic orders. PBE0 then relaxes it again on a coarser k-mesh, and its energy is corrected to the usual mesh by the change that r²SCAN shows between the two. In HSE06, where we tested it, that leaves an error of about 2 meV per atom in an insulator, and up to 20 in a metal. Where both functionals give a crystal no moments and a gap of over 0.15 eV, and r²SCAN shows that the coarser mesh displaces its structure, that is corrected in the same way."}, "notes": ["Yb's 4f electrons are in the valence. Functionals often place such levels poorly, and we haven't tested PBE0 on them.", "PBE0 began from r²SCAN's result, and ran on a coarser k-mesh. Its energy is corrected to the usual mesh by the change that r²SCAN shows between the two, which in a metal leaves it uncertain by 5 to 20 meV per atom."], "values": {"volume_Å3_per_atom": 25.47, "density_g_per_cm3": 8.44, "formation_energy_eV_per_atom": -0.375, "band_gap_eV": 0.0, "magnetic_order": "none"}, "structure": {"cell": {"a": 4.67}, "sites": [["Yb", "1a", 0, 0, 0], ["In", "3c", 0, 0.5, 0.5]], "relaxed_in": "PBE0", "starting_structure": "a measured one from the Crystallography Open Database", "before_relaxation": {"space_group": "Pm-3m", "cell": {"a": 4.611}, "sites": [["Yb", "1a", 0, 0, 0], ["In", "3c", 0, 0.5, 0.5]]}}, "measured": ["Measured at an unlisted temperature: a = 4.611 Å (Buschow et al., Journal of Chemical Physics 50, 137, 1969; COD 1537967). The relaxed volume is 3.9% larger."], "notes_on_the_results": {"notes": ["Relaxed YbIn₃: space group Pm-3m, 4 atoms in the primitive cell, 25.47 Å³ per atom, 8.44 g/cm³", "Neighbours: Yb has 12 In at 3.30 Å [cuboctahedron]. In has 4 Yb at 3.30 Å and 8 In at 3.30 Å [cuboctahedron].", "Formation energy: −0.375 eV per atom, from fcc Yb (space group Fm-3m) and tetragonal In (space group I4/mmm).", "Magnetism: no moments. No lower state with moments came from a search in r²SCAN.", "r²SCAN had relaxed the crystal to 24.42 Å³ per atom.", "Band gap (PBE0): none, so it is a metal."]}, "run_times": {"this_calculation": ["r²SCAN single point, 10 runs: from 4 s (4 atoms, 500 k-points, light settings) to 75 s (8 atoms, 250 k-points, spin-polarised, light settings) on 4 vCPUs, summing to 3.1 min.", "r²SCAN relaxation, 2 runs (4 atoms): 22 s (500 k-points, 5 steps) and 38 s (2,000 k-points, 4 steps) on 4 vCPUs (AMD EPYC).", "PBE0 relaxation (4 atoms, 256 k-points, 3 steps): 52 s on 16 vCPUs (AMD EPYC).", "Together these used 30 vCPU-minutes."]}}